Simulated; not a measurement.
{"material": "amorphous Zr₀.₆Be₀.₄O₁.₆ on 4H-SiC", "family": "amorphous insulators on GaN and silicon carbide", "design": {"channel": "4H-SiC", "host": "Zr", "guest": "Be", "share": 0.4, "nitrogen": 0}, "what": "band alignment of amorphous Zr₀.₆Be₀.₄O₁.₆ on 4H-SiC(0001)", "method": "The line-up is the mean of 10 stacks in r²SCAN, and the insulator's edges are the median of 6 vibrating cells in dielectric-dependent PBE0. All were quenched with the learned potential PET-MAD. The channel's edges are HSE06's, with spin–orbit coupling. The code is our DFT code, but for the channel's lattice and spin–orbit shift and the permittivity, which are VASP's. The interfaces are abrupt, with no interlayer. A stack has a gap if r²SCAN gives it over 0.3 eV at its one k-point. The others are averaged in, and the barriers are unsound if they are the majority. The optical permittivity is from r²SCAN in VASP.", "check_against_measurements": {"summary": "Barriers for holes were compared with 18 photoemission values from three groups, mostly of simple oxides on GaN. A change of insulator within one group's values was 0.63 eV off, against 1.03 eV for predicting no change, but among the metal oxides alone it was hardly better than predicting no change. Barriers for electrons failed the same check (1.6 eV off, no better than no change), and oxynitrides, the interface's own dipole and the other properties are unchecked.", "properties": {"barrier for holes": {"bar": "missed, with an error in a change of 0.63 eV, where 0.5 was allowed and predicting no change gives 1.03", "least_change_taken_as_resolved": "0.65 eV"}}, "failed": {"barrier for electrons": "an error in a change of 1.63 eV, against a bar of 0.50 and 1.60 for predicting no change"}}, "known_limit": "Against 12 measured cases on GaN and SiC, ten of this method's conduction edges were within about 0.8 eV, as often high as low. MgO's was about 3 eV too low, and that of an oxide of Al and Ti 1.5 eV too high. So a change in the barrier for electrons between insulators was no better than predicting none.", "caveats": ["By our own rule, a cell is partly crystallised if its cations' strongest Bragg peak is over half a perfect crystal's. Glassy ones have 0.15 to 0.4 of it, and some lie between.", "The hybrid's gaps of these glasses can miss those of real films by about 2 eV either way. Silica's is 9.9 eV against a measured 8.9 (Afanas'ev and Stesmans, 2000), and MgO's barriers on GaN are 2.3 eV for holes and 0.1 for electrons, against a measured 1.2 and 2.8 (Supardan and colleagues, 2019)."], "percent_of_stacks_with_a_gap": 100.0, "channel_gap_ev": 3.137, "values": {"electron_barrier_ev": 0.545, "hole_barrier_ev": 2.34, "insulator_gap_ev": 6.021, "density_g_cm3": 4.483, "optical_permittivity": 3.962}, "standard_errors_of_sampling": {"electron_barrier_ev": 0.1, "hole_barrier_ev": 0.077, "insulator_gap_ev": 0.102, "density_g_cm3": 0.03, "optical_permittivity": 0.029}, "partly_crystallised_but_counted_with_the_rest": {"stacks": "0 of 10", "cells_of_the_glass": "0 of 6"}, "definitions": "The barrier for holes is the channel's valence edge less the insulator's, and that for electrons is the insulator's conduction edge less the channel's. By our own rule, the glass's valence edge passes over one filled level for every 20 anions, which in oxides usually puts it 0.2 to 0.7 eV under the highest, and with nitrogen can put it further. Its conduction edge passes over up to as many empty levels that are spread over fewer than ten atoms.", "run_times": ["r²SCAN and HSE06 on the channel's crystal in our DFT code (8 atoms): 8 s on 16 vCPUs (Intel Xeon).", "melt, quench and vibrations of the glass with PET-MAD, 6 runs (112 atoms): 928 to 2,908 s each on 4 vCPUs (AMD EPYC, Intel Xeon).", "r²SCAN relaxation of the glass in our DFT code, 6 runs (112 atoms): 123 to 518 s each on 16 vCPUs (AMD EPYC, Intel Xeon).", "levels of the glass in our DFT code, once with HSE06 and twice with dielectric-dependent PBE0, 6 runs (112 atoms): 286 to 449 s each on 16 vCPUs (AMD EPYC, Intel Xeon).", "melt and quench of the insulator on the channel with PET-MAD, 10 runs (284 atoms): 678 to 1,928 s each on 16 vCPUs (Intel Xeon).", "r²SCAN relaxation of the stack in our DFT code, 10 runs (380 atoms): 166 to 550 s each on 16 vCPUs (AMD EPYC, Intel Xeon)."]}